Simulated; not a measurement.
{"formula": "BaRuO3", "space_group": "R-3m", "property": "infrared spectrum", "method": {"name": "PBEsol+U (U = 3.5 eV on Ru), from the harmonic vibrations at Γ and the Born charges", "program": "dft", "known_error": "In our tests of r²SCAN on 200 measured infrared and Raman lines of 41 crystals, half of the frequencies were within 1.6% and nine in ten within 7%, soft ones worst, but no intensity was compared with a measurement; none of those tests was in PBEsol+U."}, "notes": ["By symmetry, the optical modes are 4A1g + 5Eg, seen in Raman spectra alone; 7A2u + 9Eu, seen in infrared spectra alone; and 2A1u + A2g, seen in neither.", "The magnetic order has less symmetry than the atoms, and the modes are averaged over its domains, so any splitting that it causes is left out.", "The lines are at their harmonic, transverse frequencies. Stability away from Γ wasn't calculated. Only some are described one by one, mostly the strongest. Intensities are areas, averaged over directions and for a mole of the formula as it's written. A relative one has the largest as 100. Brackets give the direction of the field that is absorbed. Only the main shares of the kinetic energy are given. A line with no motion named may still stretch bonds.", "The remaining notes are on the crystal's structure and ground state.", "A real form can lie above another if it is made at high pressure or temperature. DFT can also misrank two forms, as r²SCAN puts rutile above anatase, and hcp Co above bcc.", "r²SCAN can choose the wrong magnetic order, or give one to a crystal that really has none."], "caution": "The crystal's structure or ground state is in some doubt; see the notes after the results.", "values": {"infrared_active_lines": 16, "strongest_line_cm-1": 537, "its_intensity_km_per_mol": 2900, "total_intensity_km_per_mol": 11749, "highest_polar_longitudinal_frequency_cm-1": 726, "lines": [{"frequency_cm-1": 39, "symmetry": "Eu (⊥ c)", "relative_intensity": 0, "raman_active": false, "kinetic_energy": "O 62%, Ru 23%"}, {"frequency_cm-1": 66, "symmetry": "A2u (∥ c)", "relative_intensity": 5, "raman_active": false, "kinetic_energy": "Ba 52%, Ru 31%, O 17%"}, {"frequency_cm-1": 120, "symmetry": "Eu (⊥ c)", "relative_intensity": 7, "raman_active": false, "kinetic_energy": "Ba 66%, Ru 20%"}, {"frequency_cm-1": 227, "symmetry": "A2u (∥ c)", "relative_intensity": 77, "raman_active": false, "kinetic_energy": "Ru 68%, O 31%"}, {"frequency_cm-1": 310, "symmetry": "Eu (⊥ c)", "relative_intensity": 14, "raman_active": false, "kinetic_energy": "O 83%, Ru 17%"}, {"frequency_cm-1": 339, "symmetry": "Eu (⊥ c)", "relative_intensity": 3, "raman_active": false, "kinetic_energy": "O 94%"}, {"frequency_cm-1": 436, "symmetry": "A2u (∥ c)", "relative_intensity": 78, "raman_active": false, "kinetic_energy": "O 73%, Ru 27%", "motion": "stretches Ru–O"}, {"frequency_cm-1": 537, "symmetry": "Eu (⊥ c)", "relative_intensity": 100, "raman_active": false, "kinetic_energy": "O 86%", "motion": "stretches Ru–O"}, {"frequency_cm-1": 589, "symmetry": "A2u (∥ c)", "relative_intensity": 32, "raman_active": false, "kinetic_energy": "O 79%, Ru 21%", "motion": "stretches Ru–O"}, {"frequency_cm-1": 674, "symmetry": "A2u (∥ c)", "relative_intensity": 79, "raman_active": false, "kinetic_energy": "O 95%", "motion": "stretches Ru–O"}], "all_absorbing_lines_cm-1": [39, 66, 77, 105, 120, 227, 227, 299, 310, 339, 408, 436, 537, 580, 589, 674], "their_relative_intensities": [0, 5, 0, 3, 7, 77, 0, 3, 14, 3, 3, 78, 100, 0, 32, 79]}, "structure": {"cell": {"a": 5.755, "c": 21.702}, "sites": [["Ba", "3a", 0, 0, 0], ["Ba", "6c", 0, 0, 0.2191], ["Ru", "3b", 0, 0, 0.5], ["Ru", "6c", 0, 0, 0.3837], ["O", "9e", 0.5, 0, 0], ["O", "18h", 0.1554, 0.8446, 0.5598]], "relaxed_in": "r²SCAN", "starting_structure": "a calculated one from the Materials Project"}, "ground_state": {"method": "r²SCAN", "program": "dft", "energy_above_hull_meV_per_atom": 6, "magnetic_order": "antiferromagnetic"}, "notes_on_the_results": {"notes": ["Perturbation theory here doesn't take r²SCAN with spin, so the crystal was relaxed again in PBEsol+U, with a U of 3.5 eV on Ru. These results are for that crystal, and the structure that is given is the one from which it began. The new cell is 2.5% smaller, and its gap on the k-mesh is 0.58 eV.", "The Born charges, as means over directions and each element's atoms, are 3.10 for Ba, 4.80 for Ru and −2.63 for O.", "The remaining notes are on the crystal's structure and ground state.", "The crystal lies 6 meV per atom above another structure of this formula, one from the Materials Project in space group P6_3/mmc.", "Without a U, the gap in r²SCAN of a compound with moments on an open d shell can be several times too narrow.", "The ground state leaves out spin–orbit coupling, which is strong on Ru, and can change or remove the moments, and with them the order and any gap."]}, "run_times": {"this_property": ["PBEsol+U single point, 4 runs (15 atoms, spin-polarised): from 12 s (30 k-points, light settings) to 48 s (50 k-points) on 4 vCPUs (AMD EPYC), summing to 95 s.", "PBEsol+U single point, 2 runs (15 atoms, spin-polarised): 19 s (50 k-points) and 47 s (240 k-points) on 16 vCPUs.", "PBEsol+U search for the lowest filling of the orbitals, 2 runs (15 atoms, spin-polarised, light settings): 12 s (15 k-points) and 76 s (16 k-points) on 4 vCPUs (AMD EPYC).", "PBEsol+U relaxation, 3 runs (15 atoms, spin-polarised): from 35 s (200 k-points, 2 steps) to 3.9 min (108 k-points, 9 steps) on 16 vCPUs (AMD EPYC), summing to 5.3 min.", "PBEsol+U single point with band energies, 3 runs (15 atoms, 200 k-points, spin-polarised): from 48 s (bands at 74 k-points) to 89 s (bands at 173 k-points) on 16 vCPUs, summing to 3.1 min.", "PBEsol+U DFPT Γ-point phonons, permittivity and Born charges with their ground state (15 atoms, 200 k-points, 1,280-point k-mesh for the field's response in a reduced basis, spin-polarised): 25 min on 32 vCPUs (Intel Xeon).", "Together these used 16 vCPU-hours."]}}